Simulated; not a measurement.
{"formula": "Tl2BeF4", "space_group": "Pnma", "property": "band gap under pressure", "method": {"name": "r²SCAN, from cells of slightly less and more volume with the shape and atoms relaxed, at 0 K", "program": "dft", "known_error": "In our tests of r²SCAN on nine mostly stiff crystals without moments, the gap's dE/d ln V was on average 1.0 eV from the measured one and its dE/dP 7 meV per GPa, though a soft crystal's error per GPa can be many times that."}, "notes": ["The slopes leave out spin–orbit coupling, which can change them.", "The remaining notes are on the crystal's structure and ground state.", "Without spin–orbit coupling, the gap in r²SCAN of a halide of Tl or Pb is typically about 10% too narrow.", "With spin–orbit coupling a gap in r²SCAN is usually too narrow, so it needn't be nearer the real one than the gap without."], "values": {"gap_slope_with_pressure_meV_per_GPa": null, "gap_slope_with_log_volume_eV": null, "least_direct_gap_slope_with_log_volume_eV": null, "hydrostatic_bulk_modulus_GPa": null}, "structure": {"cell": {"a": 7.705, "b": 5.772, "c": 10.292}, "sites": [["Tl", "4c", 0.0154, 0.25, 0.1895], ["Tl", "4c", 0.3345, 0.25, 0.9085], ["Be", "4c", 0.2576, 0.25, 0.5794], ["F", "4c", 0.2009, 0.25, 0.4335], ["F", "4c", 0.4571, 0.25, 0.5927], ["F", "8d", 0.1789, 0.0295, 0.6429]], "relaxed_in": "r²SCAN", "starting_structure": "a measured one from the Crystallography Open Database"}, "ground_state": {"method": "r²SCAN", "program": "dft", "energy_above_hull_meV_per_atom": 0, "band_gap_eV": 4.77, "band_gap_with_spin_orbit_eV": 4.47, "magnetic_order": "none"}, "notes_on_the_results": {"notes": ["Under pressure the cell's shape doesn't follow smoothly, so the numbers that follow may be far off, and don't count as results. With 2% less and more volume (steps of 0.02 in ln V), and the shape and atoms relaxed, the pressure changes by +0.68 and −0.55 GPa, which is a bulk modulus of 30.8 GPa. Each 1% of volume changes a by 0.05%, b by 0.22% and c by 0.73%. The r²SCAN gap changes by −34 meV when squeezed and by +28 meV when stretched, so dE/d ln V is 1.56 eV and dE/dP is −50.6 meV per GPa. The least direct gap changes by −35 meV when squeezed and by +30 meV when stretched, so its dE/d ln V is 1.61 eV and its dE/dP is −52.4 meV per GPa."]}, "run_times": {"this_property": ["r²SCAN relaxation in a fixed cell, 8 runs (28 atoms, 90 k-points): from 13 s (1 step) to 33 s (5 steps) on 16 vCPUs (AMD EPYC), summing to 3.1 min.", "r²SCAN single point with band energies, 3 runs (28 atoms, 24 k-points, bands at 56 k-points): 10 to 16 s each on 16 vCPUs (AMD EPYC), summing to 39 s.", "Together these used 59 vCPU-minutes."]}}